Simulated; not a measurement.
{"material": "amorphous Zr₉₃La₇ oxide", "nominal_atomic_percent": {"La": 2.36, "O": 66.27, "Zr": 31.37}, "how_its_cells_were_made": "The learned potential PET-MAD-S 1.6 cooled 6 melts of about 100 atoms (starting temperature 3600 to 4200 K) at 79 to 92 K/ps, with its pressure corrected to DFT's, to 45% of their starting temperature, and then to 300 K in a few ps. VASP, in r²SCAN+rVV10 without spin, then relaxed each glass's atoms and volume at 0 K. Springs kept the hot anions from pairing. So fast a quench leaves more disorder than a real glass has, and the composition may really crystallise or unmix.", "cell": "Number 6 of 6. One cell's values scatter about the glass's.", "atoms_in_the_cell": {"La": 2, "O": 67, "Zr": 32}, "structure": {"method": "A learned potential's quench, last relaxed in r²SCAN+rVV10 by our DFT code.", "cubic_cell_side_angstrom": 10.837, "positions_angstrom": {"La": [[7.61, 3.02, 7.59], [2.7, 6.67, 0.77]], "O": [[2.97, 10.47, 1.97], [6.45, 2.66, 0.49], [9.51, 2.86, 9.06], [6.97, 4.14, 5.63], [7.47, 9.73, 5.79], [9.73, 0.07, 4.28], [10.22, 3.21, 3.39], [6.06, 10.82, 0.69], [0.8, 1.29, 10.7], [9.04, 1.0, 1.44], [3.08, 0.55, 7.0], [8.84, 4.85, 0.73], [3.57, 6.71, 9.29], [2.3, 7.73, 2.93], [4.45, 6.66, 5.19], [2.99, 8.56, 7.52], [8.42, 5.33, 8.24], [3.44, 1.57, 0.45], [6.13, 1.49, 5.73], [2.96, 4.93, 7.37], [4.13, 3.28, 5.78], [0.62, 9.6, 0.7], [3.41, 4.46, 10.45], [1.47, 2.69, 8.68], [7.54, 7.6, 2.64], [8.06, 7.98, 7.71], [0.5, 0.85, 6.76], [1.98, 3.2, 1.96], [9.41, 10.33, 9.12], [0.21, 5.58, 8.18], [7.09, 7.11, 4.94], [5.06, 2.02, 2.81], [9.86, 7.85, 5.32], [4.34, 4.72, 3.71], [6.37, 8.69, 9.84], [5.03, 8.28, 2.48], [7.37, 10.31, 3.08], [4.82, 9.21, 5.02], [6.93, 4.78, 3.02], [9.21, 2.52, 5.58], [6.67, 0.93, 8.79], [5.06, 5.74, 1.46], [7.53, 2.31, 3.65], [3.45, 8.76, 0.01], [9.64, 5.81, 3.25], [1.53, 5.33, 3.61], [1.25, 7.43, 9.84], [1.2, 10.26, 9.0], [7.16, 6.78, 0.44], [4.44, 2.78, 8.58], [3.54, 0.47, 4.35], [4.01, 10.71, 9.43], [1.67, 9.22, 4.93], [0.22, 8.26, 7.64], [8.77, 8.95, 0.69], [0.36, 6.56, 1.55], [8.56, 0.81, 7.1], [1.54, 6.57, 5.83], [5.57, 9.58, 7.47], [6.33, 4.85, 9.65], [9.59, 5.17, 5.8], [0.62, 4.4, 0.11], [9.43, 6.95, 9.99], [1.62, 3.13, 5.46], [10.06, 8.59, 2.92], [0.97, 0.95, 3.11], [5.6, 6.75, 7.96]], "Zr": [[2.71, 2.55, 7.13], [4.73, 0.1, 6.0], [9.67, 6.67, 7.0], [1.46, 9.78, 6.85], [5.25, 1.38, 10.06], [0.62, 7.25, 4.0], [9.17, 6.97, 1.43], [0.17, 1.85, 4.8], [4.42, 8.67, 9.09], [10.69, 1.16, 8.82], [8.37, 8.65, 4.22], [10.36, 10.59, 2.18], [6.66, 4.7, 0.9], [3.37, 9.27, 3.56], [9.91, 4.78, 9.68], [2.4, 10.54, 10.77], [5.79, 7.82, 6.23], [7.29, 6.78, 9.25], [8.65, 4.28, 4.34], [8.04, 0.82, 5.07], [0.32, 4.54, 2.21], [7.66, 10.12, 7.99], [2.04, 3.0, 10.68], [10.57, 8.75, 9.89], [5.59, 6.44, 3.35], [7.13, 1.24, 1.93], [4.45, 4.91, 8.84], [2.91, 5.05, 5.16], [3.09, 1.55, 2.62], [6.71, 8.89, 1.14], [1.88, 6.77, 7.99], [5.62, 3.25, 4.38]]}}, "density": {"method": "The volume that VASP's r²SCAN+rVV10 gave after the learned potential's quench.", "known_error": "It was 4% from the measured density (root mean square) in 45 oxide glasses and dense films.", "g_per_cm3": 5.57}, "thermal_conductivity": {"method": "Calculated by the harmonic theory of Allen and Feldman, in r²SCAN+rVV10 without spin, by our plane-wave PAW DFT code. That relaxed the cell's atoms again at its volume, to 0.003 eV/Å, and found its force constants by perturbation theory, at 500 eV and Γ. They were interpolated to 4×4×4 wavevectors, with the long-ranged forces of the Born charges. A mode's diffusivity sums its couplings to the others by the heat flux, and we gave that sum's delta function a Gaussian's standard deviation of 1.1 meV, which is four spacings of the lower half of the modes. The modes have Bose–Einstein statistics, and the structure is frozen at every temperature. Anharmonicity, the long free paths of sound waves, any electrons' heat and a film's interfaces are left out.", "known_error": "It usually reads low, and it failed its check on films. For about 55 bulk oxide glasses at room temperature, it gave a median 0.8 of the measured value, and 0.65 to 1.1 for eight in ten. About a quarter of those were measured as diffusivities, which we multiplied by our own heat capacities. For 19 oxide and nitride films the median was 0.8 too, but that range was 0.5 to 1.6, and it predicted the changes between one laboratory's films no better than assuming none. In–Zn and In–Ga–Zn oxides read 0.45 to 0.75, and no oxide of Hf or Zr could be checked. Other temperatures are nearly unchecked, and the cold values can be much lower still, as Si₃N₄'s was at 100 K.", "at_300_k_w_per_m_k": 1.02, "along_x_y_and_z_at_300_k_w_per_m_k": [1.01, 1.02, 1.02], "by_temperature_w_per_m_k": {"100 K": 0.488, "150 K": 0.698, "200 K": 0.846, "250 K": 0.948, "300 K": 1.02, "400 K": 1.1, "500 K": 1.15, "600 K": 1.18}}, "dielectric_response": {"method": "Perturbation theory in r²SCAN+rVV10 by our DFT code, on a shifted 2×2×2 mesh, with the ions' part from the harmonic modes at Γ. One soft mode can dominate that part in a cell.", "known_error": "These weren't themselves checked against measurements. In 356 oxide cells both constants were a median 2% above those of a method in VASP, whose static constant erred by about 25% against measured oxides. That one was 1.6 to 1.8 times too high for five of nine films with much La or Zr, and only 0.4 to 0.6 of the four highest measured constants, those of Nb₂O₅, SrTa₂O₆, LaLuO₃ and a bismuth borate.", "electronic_dielectric_constant": 4.71, "static_dielectric_constant": 28.4, "mean_born_charges_e": {"La": 4.48, "O": -2.6, "Zr": 5.16}}, "run_times": ["r²SCAN+rVV10 relaxation, perturbation theory with a field and Allen–Feldman sums in our DFT code (101 atoms): 559 s on 16 vCPUs (AMD EPYC)."]}